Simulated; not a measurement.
{"formula": "BaCa2Ti2O7", "space_group": "I4/mmm", "property": "electric field gradients and quadrupole couplings", "method": {"name": "r²SCAN", "program": "dft", "known_error": "In our tests on 74 crystals, 83 quadrupole couplings of various elements lay typically 10% from the measured ones, and within 25% four times in five, though small ones can be far off."}, "notes": ["The gradients are for atoms at rest. Vzz is the tensor's principal value of largest size. A coupling is the size of eQVzz/h, for the isotope's tabulated quadrupole moment Q (Stone, IAEA, INDC(NDS)-0833, 2021). A site's number counts its element's sites in the structure's order.", "The remaining notes are on the crystal's structure and ground state.", "The gap in r²SCAN is typically 20 to 30% too narrow, by our tests."], "caution": "Some of these results are doubtful; see the notes after them.", "structure": {"cell": {"a": 3.914, "c": 19.777}, "sites": [["Ba", "2a", 0, 0, 0], ["Ca", "4e", 0, 0, 0.1855], ["Ti", "4e", 0, 0, 0.3945], ["O", "2b", 0, 0, 0.5], ["O", "4e", 0, 0, 0.2989], ["O", "8g", 0, 0.5, 0.1052]], "relaxed_in": "r²SCAN", "starting_structure": "a calculated one, made by putting other elements into a structure from the Materials Project or the Crystallography Open Database and relaxing it with the learned potential PET-OMat"}, "values": {"sites": {"Ba": {"Vzz_1e21_V_per_m2": 5.88, "asymmetry": 0.0, "isotope": "137Ba", "quadrupole_coupling_size_MHz": 33.6, "highest_NQR_line_MHz": 16.8}, "Ca": {"Vzz_1e21_V_per_m2": -3.85, "asymmetry": 0.0, "isotope": "43Ca", "quadrupole_coupling_size_MHz": 3.8, "highest_NQR_line_MHz": 0.814}, "Ti": {"Vzz_1e21_V_per_m2": -0.38, "asymmetry": 0.0, "Vzz_axis": "along c (towards a neighbouring O)", "isotope": "49Ti", "quadrupole_coupling_size_MHz": 2.25, "highest_NQR_line_MHz": 0.482}, "O1": {"Vzz_1e21_V_per_m2": 2.76, "asymmetry": 0.0, "isotope": "17O", "quadrupole_coupling_size_MHz": 1.71, "highest_NQR_line_MHz": 0.512}, "O2": {"Vzz_1e21_V_per_m2": -1.03, "asymmetry": 0.0, "isotope": "17O", "quadrupole_coupling_size_MHz": 0.635, "highest_NQR_line_MHz": 0.19}, "O3": {"Vzz_1e21_V_per_m2": 1.68, "asymmetry": 0.92, "isotope": "17O", "quadrupole_coupling_size_MHz": 1.04, "highest_NQR_line_MHz": 0.279}}}, "ground_state": {"method": "r²SCAN", "program": "dft", "energy_above_hull_meV_per_atom": 26, "magnetic_order": "none"}, "notes_on_the_results": {"notes": ["Where the asymmetry is near 1, Vzz's sign and axis say little."]}, "run_times": {"this_property": ["r²SCAN single point with electric field gradients (12 atoms, 256 k-points): 10 s on 4 vCPUs (AMD EPYC)."]}}